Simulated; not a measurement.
{"formula": "LiYF4", "space_group": "I4_1/a", "property": "the optical frequencies, with the atoms that move in each", "method": {"name": "lattice dynamics at Γ, starting from the crystal as relaxed in HSEsol", "program": "our DFT code", "run_in": "HSEsol", "as_run": ["Our DFT code calculated the vibrations at Γ by perturbation theory in HSEsol, for the relaxed crystal. The force constants come from a coarser k-mesh than usual, and are corrected by the change that r²SCAN shows between the two."], "in_general": "The harmonic frequencies at the zone centre of the primitive cell are calculated in the ground state's own method and magnetic order, for a metal or an insulator. They leave out the longitudinal shift, anharmonicity and the rest of the zone, so they can't show that a crystal is stable. Against 15 or more crystals' measurements, r²SCAN's and HSE06's highest frequency was typically 2 or 3% off, more if soft. Our DFT code gives the force constants, or VASP the forces on displaced atoms, from which our own scripts take them. The scripts impose the crystal's symmetry and the acoustic sum rule, and find the modes."}, "notes": ["Our DFT code calculated the vibrations at Γ by perturbation theory in HSEsol, for the relaxed crystal. The force constants come from a coarser k-mesh than usual, and are corrected by the change that r²SCAN shows between the two."], "values": {"lowest_optical_vibration_at_Γ_in_cm⁻¹": 145, "highest_vibration_at_Γ_without_the_longitudinal_shift_in_cm⁻¹": 465}, "structure": {"origin_choice": 2, "cell": {"a": 5.129, "c": 10.628}, "sites": [["Li", "4a", 0, 0.25, 0.125], ["Y", "4b", 0, 0.25, 0.625], ["F", "16f", 0.1643, 0.0317, 0.7939]], "relaxed_in": "HSEsol", "starting_structure": "a measured one from the Crystallography Open Database"}, "notes_on_the_results": {"notes": ["Optical vibrations at Γ in cm⁻¹, each with the element that has the largest share of its kinetic energy: 145 (×2, 89% F), 151 (100% F), 153 (×2, 68% F), 177 (60% F), 201 (×2, 59% Y), 206 (83% F), 239 (100% F), 246 (51% Y), 259 (41% F), 267 (100% F), 298 (×2, 80% F), 328 (×2, 96% F), 332 (×2, 77% F), 334 (71% F), 359 (64% Li), 360 (100% F), 372 (95% F), 376 (×2, 65% F), 382 (87% F), 434 (59% Li), 435 (100% F), 441 (×2, 89% Li), 458 (100% F), 465 (×2, 65% Li). In a polar crystal these are the transverse frequencies.", "Each element's frequency in cm⁻¹, if one of its atoms moved in every primitive cell, all in step, with the other atoms held, as a root mean square over sites and directions: Li 400, Y 219 and F 305. The root mean square of all the frequencies at Γ, with the three acoustic ones as zero, is 311 cm⁻¹."]}, "run_times": {"this_calculation": ["Our DFT code, HSEsol DFPT Γ-point phonons with their ground state (12 atoms, 32 k-points): 4.6 min on 16 vCPUs (Intel Xeon).", "Our DFT code, r²SCAN DFPT Γ-point phonons with their ground state, 2 runs (12 atoms): 31 s (32 k-points) and 50 s (75 k-points) on 16 vCPUs.", "Together these used 95 vCPU-minutes."]}}